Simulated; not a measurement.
{"formula": "MgRhAu", "space_group": "Cm", "property": "band gap", "method": {"name": "HSE06, without phonons or spin–orbit coupling", "program": "dft", "known_error": "In our tests HSE06 closed several narrow gaps, of up to 0.3 eV, and an optical one of 0.75 eV. A zero can also be false where the real crystal has a lower symmetry."}, "structure": {"cell": {"a": 8.65, "b": 4.053, "c": 5.57, "beta": 104.31}, "sites": [["Mg", "2a", 0, 0, 0], ["Mg", "2a", 0.3176, 0, 0.6465], ["Rh", "2a", 0.328, 0, 0.1388], ["Rh", "2a", 0.6616, 0, 0.8233], ["Au", "2a", 0.6587, 0, 0.3141], ["Au", "2a", 0.9896, 0, 0.5005]], "relaxed_in": "r²SCAN", "starting_structure": "a calculated one from the Open Quantum Materials Database"}, "values": {"band_gap_eV": 0.0, "band_gap_with_spin_orbit_eV": null}, "ground_state": {"method": "r²SCAN", "program": "dft", "energy_above_hull_meV_per_atom": 76, "band_gap_eV": 0.0, "band_gap_with_spin_orbit_eV": 0.0, "magnetic_order": "none"}, "notes_on_the_results": {"notes": ["HSE06 with spin–orbit coupling wasn't run, since so plain a metal would have no gap with it either."]}, "run_times": {"this_property": ["HSE06 single point with band energies (6 atoms, 192 k-points, bands at 11 k-points): 28 s on 16 vCPUs (AMD EPYC)."]}}